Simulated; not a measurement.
{"formula": "LaTi2Fe9", "space_group": "R-3m", "property": "electric field gradients and quadrupole couplings", "method": {"name": "r²SCAN", "program": "dft", "known_error": "In our tests on 74 crystals, none a known magnet or with a U, 83 quadrupole couplings lay typically 10% from the measured ones, but small ones can be far off, and in four salts with nearly degenerate d orbitals Fe's Mössbauer splittings were mostly 1.6 to 3 times too large."}, "notes": ["The gradients are for atoms at rest. Vzz is the tensor's principal value of largest size. A coupling is the size of eQVzz/h, for the isotope's tabulated quadrupole moment Q (Stone, IAEA, INDC(NDS)-0833, 2021). A site's number counts its element's sites in the structure's order.", "At Ti, Fe1, Fe2 and Fe3, a coarser mesh of k-points may change the gradient by up to a quarter, or by 0.04 × 10²¹ V/m² where it is small.", "The gradients are those of the magnetic state, whose order, uneven filling of the orbitals or slight distortion can give a site a gradient or an asymmetry that the structure's symmetry forbids. Where it makes a site's atoms differ, the largest is given. An NQR line leaves out the hyperfine field of that order, which would split it.", "The remaining notes are on the crystal's structure and ground state.", "r²SCAN puts the magnetic metals Cr, Fe and Co too low in energy beside many of their compounds, so one that has been made can seem unstable, most of all where that element is among its competing phases.", "r²SCAN can give a metal moments that are too large, or that the real one lacks, and can choose the wrong order."], "structure": {"cell": {"a": 4.99, "c": 23.944}, "sites": [["La", "3a", 0, 0, 0], ["Ti", "6c", 0, 0, 0.1451], ["Fe", "3b", 0, 0, 0.5], ["Fe", "6c", 0, 0, 0.3331], ["Fe", "18h", 0.1652, 0.8348, 0.2459]], "relaxed_in": "r²SCAN", "starting_structure": "a guess, made by putting other elements into a known structure and scaling its cell"}, "values": {"sites": {"La": {"Vzz_1e21_V_per_m2": -10.1, "asymmetry": 0.0, "Vzz_axis": "along c", "isotope": "139La", "quadrupole_coupling_size_MHz": 50.2, "highest_NQR_line_MHz": 10.8}, "Ti": {"Vzz_1e21_V_per_m2": -0.29, "asymmetry": 0.0, "isotope": "49Ti", "quadrupole_coupling_size_MHz": 1.7, "highest_NQR_line_MHz": 0.365}, "Fe1": {"Vzz_1e21_V_per_m2": -6.62, "asymmetry": 0.0}, "Fe2": {"Vzz_1e21_V_per_m2": -9.37, "asymmetry": 0.0}, "Fe3": {"Vzz_1e21_V_per_m2": -6.72, "asymmetry": 0.51}}}, "ground_state": {"method": "r²SCAN", "program": "dft", "energy_above_hull_meV_per_atom": 70, "magnetic_order": "ferrimagnetic"}, "run_times": {"this_property": ["r²SCAN single point with electric field gradients, 2 runs (12 atoms, spin-polarised): 25 s (500 k-points) and 41 s (1,323 k-points) on 16 vCPUs (AMD EPYC)."]}}